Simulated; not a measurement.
{"formula": "SrAl2Cl8", "space_group": "P2/c", "property": "orbital make-up of the electronic states", "method": {"name": "r²SCAN+rVV10, with Löwdin's projections of the states", "program": "our DFT code", "known_error": "In our tests on 61 crystals, our DFT code and VASP agreed within 0.05 eV on a centre and 1 point on a share nine times in ten, but another choice of orbitals often changes a share by 10 to 60% of itself, and typically moves a centre by 0.1 eV, or by 0.3 for an early metal's d and 0.7 for a metal's p."}, "notes": ["Our DFT code projects the states on free atoms' orbitals, made orthogonal by Löwdin's method, and our own script averages over energy, so counts and shares are approximate.", "A shell's centre is the mean energy of the middle 80% of its filled states, over all its element's atoms, and its marks are the means around their 10% and 90% points. Its count includes its share of the bonds, so a formally empty shell has one too.", "Energies are from the valence-band top, and states are counted down to −17 eV. A shell may have gaps between its marks, so its centre is a mean and needn't be a level. Weight in a distant band can pull a mark far out, and the centre too.", "The shares of the highest filled and the lowest empty state are means over any states that are degenerate with them. Those within 0.3 eV can differ, since a flatter band nearby can outweigh that state.", "The empty d shell of Sr is projected on for the shares, and not for the counts.", "The d shell of Sr is wide enough to take in part of the neighbours' states, so its weight in the filled states can be too high.", "The remaining notes are on the crystal's structure and ground state.", "The gap of a halide in r²SCAN+rVV10 is typically 25 to 35% too narrow, by our tests."], "caution": "Some of these results are doubtful; see the notes after them.", "values": {"filled_shells": {"Al 3p": {"electrons_per_atom": 1.5, "centre_eV": null, "lower_mark_eV": null, "upper_mark_eV": -1.9}, "Cl 3p": {"electrons_per_atom": 5.5, "centre_eV": -1.37, "lower_mark_eV": -3.2, "upper_mark_eV": -0.3}}, "shares_within_0.3_eV_of_the_valence_band_top_percent": {"Cl 3p": 98, "Sr 4d": 1, "the rest": 1}, "shares_within_0.3_eV_of_the_conduction_band_bottom_percent": {"Sr 4d": 24, "Cl 3p": 8, "Al 3p": 3, "the rest": 65}, "shares_of_the_highest_filled_state_percent": {"Cl 3p": 99}, "shares_of_the_lowest_empty_state_percent": {"Sr 4d": 18, "Cl 3p": 7, "Al 3p": 2, "the rest": 74}}, "structure": {"cell": {"a": 6.709, "b": 6.959, "c": 12.832, "beta": 92.23}, "sites": [["Sr", "2e", 0, 0.1703, 0.25], ["Al", "4g", 0.182, 0.2564, 0.9139], ["Cl", "4g", 0.1222, 0.171, 0.6175], ["Cl", "4g", 0.2654, 0.4935, 0.3279], ["Cl", "4g", 0.235, 0.3273, 0.0754], ["Cl", "4g", 0.3521, 0.0107, 0.8676]], "relaxed_in": "r²SCAN+rVV10", "starting_structure": "a calculated one from the Materials Project"}, "ground_state": {"method": "r²SCAN+rVV10", "program": "our DFT code", "energy_above_hull_meV_per_atom": 0, "magnetic_order": "none"}, "notes_on_the_results": {"notes": ["Part of Al 3p lies far down, among the s bands, which pull its lower mark down to −13.7 eV, and can pull its centre too, which comes out at −7.22 eV, so neither is given as a value.", "The rest of the states lies in shells that aren't named, such as most elements' outer s, or in no orbital, as between the atoms. At the conduction-band bottom it is so large that the named shells are a poor description. Most metals' empty p shells aren't projected on, so their neighbours' counts and shares take in part of that weight."]}, "run_times": {"this_property": ["Our DFT code, r²SCAN+rVV10 single point with density of states, 2 runs (22 atoms, 48 k-points, 360-point k-mesh for the density of states): 55 to 67 s each on 16 vCPUs (AMD EPYC).", "Of these, the runs added for the analysis of the shells (methods run: r²SCAN+rVV10) used 15 vCPU-minutes.", "Of these, the runs added for the analysis of the band edges (methods run: r²SCAN+rVV10) used 18 vCPU-minutes.", "A calculation may also rest on runs that weren't added for it."]}}